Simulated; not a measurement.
{"formula": "Na2AmSe3", "space_group": "C2/m", "property": "band gap", "method": {"name": "HSE06, without phonons or spin–orbit coupling", "program": "dft"}, "notes": ["HSE06 exaggerates a metal's splitting of the spins, and can make a half-metal of one that really has no such gap, or no moments.", "The calculation keeps the crystal's symmetry, so it could miss a gap that needs orbitals or charges to order, or atoms to pair.", "The remaining notes are on the crystal's structure and ground state.", "Nearly all the compounds of Am from which the hull is built are copies of like elements' compounds, so a missing competing phase is likelier than usual.", "A partly filled 5f shell has several states in r²SCAN, and a calculation can end in one that is up to 0.1 eV per atom above the lowest, with another gap and another ranking of the magnetic orders. In our tests against measurement, r²SCAN bound trivalent americium too weakly, by about 0.8 eV for each Am atom, and tetravalent by 0.4. So it can make americium divalent where it really isn't.", "The ground state's moments on americium are the spins alone, without the orbital moments that spin–orbit coupling brings. In trivalent americium, the usual kind, the orbital moment cancels the spin, so americium may really have no moment.", "r²SCAN puts the filled 5f levels of americium too high and the empty ones too low, which can close a gap, and then makes its magnetic order unreliable.", "r²SCAN+rVV10 can give a metal moments that are too large, or that the real one lacks, and can choose the wrong order."], "caution": "Some of these results are doubtful; see the notes after them.", "structure": {"cell": {"a": 7.24, "b": 12.534, "c": 7.182, "beta": 109.64}, "sites": [["Na", "2a", 0, 0, 0], ["Na", "2d", 0, 0.5, 0.5], ["Na", "4g", 0, 0.3393, 0], ["Am", "4h", 0, 0.1668, 0.5], ["Se", "4i", 0.2287, 0, 0.7348], ["Se", "8j", 0.2462, 0.1755, 0.2667]], "relaxed_in": "r²SCAN+rVV10", "starting_structure": "a guess, made by putting other elements into another crystal's structure, with its cell estimated from like compounds, by learned potentials and a fit to DFT's volumes"}, "values": {"band_gap_eV": 0.0, "gap_of_one_spin_eV": 4.19}, "ground_state": {"method": "r²SCAN+rVV10", "program": "dft", "energy_above_hull_meV_per_atom": 45, "band_gap_eV": 0.0, "band_gap_with_spin_orbit_eV": 0.0, "magnetic_order": "ferromagnetic", "kind_of_order_is_decided_in_this_method": false}, "notes_on_the_results": {"notes": ["It is a half-metal in HSE06: the minority spin has a gap of 4.19 eV, with the Fermi level about 0.4 eV above the gap's lower edge.", "In r²SCAN+rVV10 it is a half-metal too.", "The remaining notes are on the crystal's structure and ground state.", "The magnetic order is undecided, since the lowest states are too close to rank with confidence."], "on_the_method": {"known_error": "In our tests HSE06 and r²SCAN disagreed on which magnets are half-metals, as on Co₂MnSi and Co₂FeSi, and we have no test of one spin's gap against measurement."}}, "run_times": {"this_property": ["HSE06 single point with band energies (12 atoms, 60 k-points, bands at 15 k-points, spin-polarised): 12 min on 16 vCPUs (AMD EPYC).", "HSE06 single point with band energies, 3 runs (12 atoms, 60 k-points, bands at 15 k-points, spin-polarised): 8.3 to 25 min each on 32 vCPUs (AMD EPYC), summing to 42 min.", "PBEsol+U single point, 3 runs (12 atoms, 8 k-points, spin-polarised): 6 to 60 s each on 4 vCPUs (AMD EPYC), summing to 74 s.", "PBEsol+U search for the lowest filling of the orbitals (12 atoms, 8 k-points, spin-polarised, light settings): 68 s on 4 vCPUs (AMD EPYC).", "Together these used 26 vCPU-hours."]}}